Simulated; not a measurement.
{"material": "amorphous As₄₀S₅₀Se₁₀", "nominal_atomic_percent": {"As": 40.0, "S": 50.0, "Se": 10.0}, "how_its_cells_were_made": "A learned potential (a NEP) cooled 6 melts of about 100 atoms (starting temperature 1200 K) at 0.7 K/ps, under 0.3 GPa, and another, PET-MAD, annealed them. VASP, in r²SCAN+rVV10 without spin, then relaxed each glass's atoms and volume at 0 K. The melts were cooled under a load, which was chosen to bring six trial glasses near their measured densities. So fast a quench leaves more disorder than a real glass has, and the composition may really crystallise or unmix.", "cell": "Number 4 of 6. One cell's values scatter about the glass's.", "atoms_in_the_cell": {"As": 40, "S": 50, "Se": 10}, "structure": {"method": "A learned potential's quench, last relaxed in r²SCAN+rVV10 by our DFT code.", "cubic_cell_side_angstrom": 13.938, "positions_angstrom": {"As": [[11.97, 0.35, 7.98], [6.38, 8.74, 6.25], [8.39, 6.68, 11.82], [1.22, 0.76, 1.52], [4.31, 6.73, 8.49], [9.97, 9.24, 4.11], [11.26, 3.22, 12.0], [9.85, 11.5, 0.99], [2.06, 7.82, 13.77], [11.75, 3.99, 8.97], [5.52, 0.45, 5.15], [3.67, 13.35, 11.65], [1.26, 11.04, 12.72], [5.12, 6.86, 12.55], [11.02, 4.81, 1.13], [1.27, 6.61, 5.96], [1.35, 12.32, 8.81], [9.87, 1.91, 2.77], [11.94, 10.86, 12.18], [3.21, 11.03, 4.49], [7.4, 9.37, 1.0], [11.27, 11.84, 8.42], [1.08, 6.92, 9.45], [11.97, 6.69, 10.9], [13.03, 5.29, 3.87], [1.07, 4.81, 1.13], [13.18, 11.22, 4.68], [6.81, 3.43, 6.27], [4.8, 3.25, 10.25], [7.33, 11.63, 4.28], [2.26, 2.44, 12.97], [7.6, 1.7, 0.52], [3.34, 10.88, 8.64], [12.85, 0.87, 4.41], [4.82, 8.21, 3.11], [2.42, 2.21, 8.32], [8.63, 0.79, 11.4], [8.35, 0.03, 7.87], [0.51, 4.43, 7.1], [8.23, 5.86, 4.7]], "S": [[8.14, 2.76, 12.49], [2.76, 13.11, 3.6], [13.72, 8.24, 10.78], [9.24, 12.42, 9.29], [6.18, 5.53, 5.74], [4.69, 13.61, 3.18], [0.19, 1.99, 13.72], [3.13, 7.65, 10.25], [7.94, 1.67, 9.42], [2.83, 12.45, 13.58], [5.76, 8.48, 8.43], [2.27, 4.72, 13.13], [1.13, 8.2, 7.56], [9.96, 11.81, 12.65], [4.24, 8.56, 13.79], [12.76, 3.87, 5.73], [10.02, 4.35, 10.44], [13.34, 12.22, 13.36], [10.17, 0.71, 6.66], [8.94, 3.8, 5.39], [6.73, 8.22, 11.75], [7.6, 11.69, 1.09], [10.97, 5.92, 3.16], [11.82, 2.9, 2.02], [5.58, 2.62, 4.55], [9.61, 11.45, 4.4], [3.99, 10.23, 2.5], [4.63, 1.72, 8.54], [12.49, 12.09, 10.32], [1.72, 13.68, 10.57], [7.09, 8.67, 3.25], [12.11, 6.22, 8.67], [9.63, 9.18, 0.97], [6.47, 5.61, 0.11], [8.22, 3.29, 2.03], [13.24, 7.14, 5.09], [7.63, 13.9, 4.48], [1.16, 10.07, 4.15], [13.16, 3.59, 10.73], [2.66, 3.89, 9.88], [3.15, 1.89, 1.06], [2.46, 3.48, 6.41], [1.89, 6.8, 1.86], [8.25, 6.58, 0.24], [9.54, 0.59, 0.91], [13.0, 12.9, 3.15], [9.84, 8.85, 6.37], [1.03, 9.68, 0.57], [13.64, 0.1, 6.4], [4.3, 8.36, 5.35]], "Se": [[10.07, 8.25, 11.07], [0.88, 2.02, 3.55], [12.2, 9.63, 3.19], [4.61, 11.42, 10.57], [9.71, 6.63, 6.45], [12.98, 5.68, 0.08], [11.03, 0.97, 11.23], [5.97, 5.27, 9.54], [6.56, 11.14, 6.57], [3.1, 12.84, 7.26]]}}, "density": {"method": "The volume that VASP's r²SCAN+rVV10 gave after the learned potential's quench.", "known_error": "It was about 4% under the measured density in 32 chalcogenide glasses and films.", "g_per_cm3": 3.31}, "thermal_conductivity": {"method": "Calculated by the harmonic theory of Allen and Feldman, in r²SCAN+rVV10 without spin, by our plane-wave PAW DFT code. That relaxed the cell's atoms again at its volume, to 0.003 eV/Å, and found its force constants by perturbation theory, at 300 eV and Γ. They were interpolated to 4×4×4 wavevectors, with the long-ranged forces of the Born charges. A mode's diffusivity sums its couplings to the others by the heat flux, and we gave that sum's delta function a Gaussian's standard deviation of 0.53 meV, which is four spacings of the lower half of the modes. The modes have Bose–Einstein statistics, and the structure is frozen at every temperature. Anharmonicity, the long free paths of sound waves, any electrons' heat and a film's interfaces are left out.", "known_error": "It usually reads low, and it failed its check on changes. For about 35 chalcogenide glasses and films at room temperature, it gave a median of about 0.75 of the measured value, and 0.6 to 1.15 for eight in ten. Most bulk selenides read about 0.7, as did Ge₂Sb₂Te₅, the best-measured film, while one laboratory's films and two Te-rich glasses mostly read high. It followed the changes among bulk Ge–Ga–Se glasses, but among like tellurides it did worse than assuming none. Other temperatures are unchecked, and many such glasses soften or crystallise below 600 K.", "at_300_k_w_per_m_k": 0.176, "along_x_y_and_z_at_300_k_w_per_m_k": [0.183, 0.183, 0.16], "by_temperature_w_per_m_k": {"100 K": 0.147, "150 K": 0.161, "200 K": 0.169, "250 K": 0.173, "300 K": 0.176, "400 K": 0.178, "500 K": 0.18, "600 K": 0.18}}, "dielectric_response": {"method": "Perturbation theory in r²SCAN+rVV10 by our DFT code, on one shifted k-point, with the ions' part from the harmonic modes at Γ. One soft mode can dominate that part in a cell.", "known_error": "These weren't checked against measurements, and defect levels in a quenched cell's gap can inflate them. In 99 chalcogenide cells the electronic constant was a median 6% above that of a method in VASP, and the static one 9%.", "electronic_dielectric_constant": 6.5, "static_dielectric_constant": 9.15, "mean_born_charges_e": {"As": 1.9, "S": -1.3, "Se": -1.08}}, "run_times": ["r²SCAN+rVV10 relaxation, perturbation theory with a field and Allen–Feldman sums in our DFT code (100 atoms): 685 s on 16 vCPUs (AMD EPYC)."]}